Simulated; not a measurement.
{"formula": "Y5Sc4", "space_group": "I4/mmm", "property": "relaxed structure and formation energy", "method": {"name": "r²SCAN", "program": "dft", "known_error": "On alloys and other crystals with few anions or none in our tests, it missed measured formation enthalpies by 0.05 eV per atom and volumes by 1.5% on average. Its competing phases and elements may have used any of our builds. Put on one zero, their energies agreed within 0.13 meV per atom in nine of ten, but about one magnetic run in fifty ended in another state."}, "notes": ["A learned potential took the relaxation's first steps, and DFT finished it. No distortion of lower symmetry was looked for, except any that an order of spins or orbitals brings, so the crystal may be unstable against one.", "The hull is built from a list of measured and predicted phases of these elements, in the same method. Most of those were relaxed by a learned potential and then loosely by DFT, which in a few left the potential's cell as it was.", "In our tests the cohesive energies of 22 transition metals missed by 0.4 eV per atom on average, and a compound carries its elements' errors in proportion.", "The states at the Fermi level are averaged over about 0.1 eV.", "A label such as Y1 counts that element's sites, in the structure's order.", "The formation energy is relative to hcp Y (ferromagnetic in r²SCAN, unlike the real metal; the moments lower that metal by about 40 meV per Y atom) and hcp Sc (ferromagnetic in r²SCAN, unlike the real metal; the moments lower that metal by about 40 meV per Sc atom).", "r²SCAN can give a metal moments that are too large, or that the real one lacks, and can choose the wrong order."], "caution": "Some of these results are doubtful; see the notes after them.", "structure": {"cell": {"a": 10.417, "c": 4.931}, "sites": [["Y", "2a", 0, 0, 0], ["Y", "8h", 0.3294, 0.3294, 0], ["Sc", "8i", 0.3471, 0, 0]], "relaxed_in": "r²SCAN", "before_relaxation": {"source": "a calculated one from the Alexandria database", "space_group": "I4/mmm", "cell": {"a": 10.303, "c": 4.865}, "sites": [["Y", "2a", 0, 0, 0], ["Y", "8h", 0.331, 0.331, 0], ["Sc", "8i", 0.3421, 0, 0]]}}, "values": {"formation_energy_eV_per_atom": 0.095, "energy_above_hull_meV_per_atom": 95, "cohesive_energy_eV_per_atom": 3.98, "band_gap_eV": 0.0, "states_at_fermi_level_per_eV_per_atom": 1.18, "unenhanced_sommerfeld_coefficient_mJ_per_K2_per_mol_of_atoms": 2.77, "density_g_per_cm3": 3.88, "volume_Å3_per_atom": 29.73, "magnetic_order": "ferrimagnetic", "kind_of_order_is_decided_in_this_method": false, "net_moment_μB_per_formula_unit": 1.96, "dimensions_of_bonding": 3, "is_polar": false, "nearest_neighbours_Å": {"Sc–Sc": 3.19, "Y–Y": 3.4}, "neighbours": {"Y1": "8 Y at 3.52 Å and 4 Sc at 3.62 Å [cuboctahedron]", "Y2": "6 Y (2 at 3.40, 2 at 3.52 and 2 at 3.56 Å) and 6 Sc (2 at 3.44 and 4 at 3.55 Å) [cuboctahedron]", "Sc": "5 Sc (1 at 3.19 and 4 at 3.34 Å) and 7 Y (2 at 3.44, 4 at 3.55 and 1 at 3.62 Å) [cuboctahedron]"}, "lowest_mixture_of_other_formulas": [{"formula": "Y", "share_of_atoms": 0.556}, {"formula": "Sc", "share_of_atoms": 0.444}], "energy_above_that_mixture_meV_per_atom": 95}, "notes_on_the_results": {"notes": ["Another structure of this formula, one from Alexandria in space group P6_3/mcm, lies 16 meV per atom below the crystal. That structure has a formation energy of 0.079 eV per atom and 29.1 Å³ per atom, and is listed with 18 atoms in its primitive cell. On its own mesh of k-points, that structure's gap is zero in r²SCAN.", "The magnetic order is undecided, since the lowest states are too close to rank with confidence."]}, "run_times": {"relaxation_and_ground_state": ["The learned potential PET-MAD, first guess at the structure, which DFT may not use (9 atoms): 11 s on 4 vCPUs (AMD EPYC).", "r²SCAN single point (9 atoms, 45 k-points, spin-polarised): 2.5 min on 4 vCPUs (AMD EPYC).", "r²SCAN single point, 3 runs (18 atoms, spin-polarised, light settings): from 42 s (80 k-points) to 3.3 min (96 k-points) on 16 vCPUs (AMD EPYC), summing to 4.7 min.", "r²SCAN relaxation, 2 runs (spin-polarised, 5 steps): 18 s (9 atoms, 160 k-points) and 40 s (18 atoms, 72 k-points) on 16 vCPUs (AMD EPYC).", "r²SCAN single point, 9 runs (9 atoms): from 10 s (160 k-points, light settings) to 67 s (160 k-points, spin-polarised, light settings) on 4 vCPUs (AMD EPYC), summing to 5.6 min.", "r²SCAN single point, 4 runs (18 atoms, spin-polarised): from 26 s to 53 s (both of those: 80 k-points, light settings) on 16 vCPUs (AMD EPYC), summing to 2.5 min.", "r²SCAN single point with band energies (9 atoms, 320 k-points, bands at 129 k-points, spin-polarised): 24 s on 16 vCPUs (AMD EPYC).", "Together these used 2.8 vCPU-hours."]}}